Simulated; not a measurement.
{"formula": "Ba3AgBiO6", "space_group": "R-3c", "property": "electric field gradients and quadrupole couplings", "method": {"name": "r²SCAN", "program": "dft", "known_error": "In our tests on 74 crystals, 83 quadrupole couplings of various elements lay typically 10% from the measured ones, and within 25% four times in five, though small ones can be far off."}, "notes": ["The gradients are for atoms at rest. Vzz is the tensor's principal value of largest size. A coupling is the size of eQVzz/h, for the isotope's tabulated quadrupole moment Q (Stone, IAEA, INDC(NDS)-0833, 2021, and for Bi arXiv:2503.19488). The gradients are calculated with harder PAW data than usual, which can change the gradients at elements other than Bi by about a tenth.", "Spin–orbit coupling is left out, which can move the gradients at and beside Bi. In our tests it moved some heavy elements' by next to nothing, and Bi's in Bi₂Se₃ by over half.", "The remaining notes are on the crystal's structure and ground state.", "r²SCAN puts Cu's and Ag's filled d levels too high, so such a compound's gap is typically 0.8 to 1.5 eV too narrow, and can close."], "structure": {"cell": {"a": 10.37, "c": 12.42}, "sites": [["Ag", "6a", 0, 0, 0.25], ["Ba", "18e", 0.348, 0, 0.25], ["Bi", "6b", 0, 0, 0], ["O", "36f", 0.02, 0.1765, 0.4009]], "relaxed_in": "r²SCAN", "starting_structure": "a guess, made by putting other elements into another crystal's structure, and relaxing or resizing it with learned potentials"}, "values": {"sites": {"Ag": {"Vzz_1e21_V_per_m2": -7.59, "asymmetry": 0.0}, "Ba": {"Vzz_1e21_V_per_m2": -9.28, "asymmetry": 0.35, "isotope": "137Ba", "quadrupole_coupling_size_MHz": 53.0, "highest_NQR_line_MHz": 27.0}, "Bi": {"Vzz_1e21_V_per_m2": 2.42, "asymmetry": 0.0, "Vzz_axis": "along c", "isotope": "209Bi", "quadrupole_coupling_size_MHz": 24.6, "highest_NQR_line_MHz": 4.11}, "O": {"Vzz_1e21_V_per_m2": 7.95, "asymmetry": 0.37, "isotope": "17O", "quadrupole_coupling_size_MHz": 4.92, "highest_NQR_line_MHz": 1.44}}}, "ground_state": {"method": "r²SCAN", "program": "dft", "energy_above_hull_meV_per_atom": 0, "magnetic_order": "none"}, "notes_on_the_results": {"notes": ["By Löwdin's projections, Bi's p orbital along the axis of Vzz holds 0.60 electrons, and the two across it 0.59 each on average. These counts move charge from anions to cations, so they compare only between sites with like neighbours, and to about 0.03 electron. In our tests an imbalance of under 0.2 electron followed the gradient poorly."]}, "run_times": {"this_property": ["r²SCAN single point with electric field gradients (22 atoms, 108 k-points, 800 eV cutoff): 44 s on 4 vCPUs (AMD EPYC).", "r²SCAN single point (22 atoms, 108 k-points): 26 s on 4 vCPUs (AMD EPYC).", "Together these used 4.7 vCPU-minutes."]}}